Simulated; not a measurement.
{"formula": "InCrSbO6", "space_group": "P4_2nm", "property": "band gap and magnetic moments under pressure", "method": {"name": "r²SCAN+U (U = 1 eV on Cr), from cells of slightly less and more volume with the shape and atoms relaxed, at 0 K", "program": "dft", "known_error": "In our tests of r²SCAN on nine mostly stiff crystals without moments, the gap's dE/d ln V was on average 1.0 eV from the measured one and its dE/dP 7 meV per GPa, though a soft crystal's error per GPa can be many times that, and those tests say nothing of a magnet's slopes."}, "notes": ["The slopes leave out spin–orbit coupling, which can change them.", "The remaining notes are on the crystal's structure and ground state.", "r²SCAN+U can choose the wrong magnetic order, or give one to a crystal that really has none."], "structure": {"cell": {"a": 4.653, "c": 9.362}, "sites": [["In", "2a", 0, 0, 0], ["Cr", "2a", 0, 0, 0.3316], ["Sb", "2a", 0, 0, 0.6652], ["O", "4c", 0.1813, 0.1813, 0.4949], ["O", "4c", 0.2006, 0.2006, 0.179], ["O", "4c", 0.2103, 0.2103, 0.8221]], "relaxed_in": "r²SCAN+U (U = 1 eV on Cr)", "starting_structure": "a calculated one from the Alexandria database"}, "values": {"gap_slope_with_pressure_meV_per_GPa": 7.7, "gap_slope_with_log_volume_eV": -1.63, "least_direct_gap_slope_with_log_volume_eV": -1.65, "log_moment_slope_with_log_volume": 0.74, "hydrostatic_bulk_modulus_GPa": 213}, "ground_state": {"method": "r²SCAN+U", "program": "dft", "energy_above_hull_meV_per_atom": 69, "band_gap_eV": 0.59, "band_gap_with_spin_orbit_eV": 0.6, "magnetic_order": "ferromagnetic"}, "notes_on_the_results": {"notes": ["With 2% less and more volume (steps of 0.02 in ln V), and the shape and atoms relaxed, in the same magnetic order, the pressure changes by +4.47 and −4.04 GPa, which is a bulk modulus of 213 GPa. Each 1% of volume changes a by 0.39% and c by 0.23%.", "The r²SCAN+U gap changes by +30 meV when squeezed and by −35 meV when stretched, so dE/d ln V is −1.63 eV and dE/dP is 7.7 meV per GPa.", "The least direct gap changes by +31 meV when squeezed and by −35 meV when stretched, so its dE/d ln V is −1.65 eV and its dE/dP is 7.8 meV per GPa.", "The integral of the spin density's size, which is 0.28 μB per atom, changes by −1.40% when squeezed and by +1.58% when stretched, so d ln m/d ln V is 0.74. The net moment doesn't change.", "The remaining notes are on the crystal's structure and ground state.", "In our tests on oxides of tetravalent or pentavalent Cr, so narrow a gap in r²SCAN with a U was typically a quarter of HSE06's. So it may be several times too narrow, though the only one that we could set against measurement was too wide."]}, "run_times": {"this_property": ["r²SCAN+U relaxation in a fixed cell, 5 runs (18 atoms, 192 k-points, spin-polarised): from 19 s (2 steps) to 31 s (4 steps) on 16 vCPUs (AMD EPYC), summing to 2.1 min.", "r²SCAN+U single point with band energies, 3 runs (18 atoms, 192 k-points, spin-polarised): from 17 s to 19 s (both of those: bands at 33 k-points) on 16 vCPUs, summing to 53 s.", "Together these used 47 vCPU-minutes."]}}